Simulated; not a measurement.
{"fragment": "CH3CHC", "formula": "C3H4", "face": "δ-Ni₂Si(100)", "about": "Part of a network of reactions for the thermal atomic layer deposition of Ni2Si on itself. The slab was cut from the crystal at rev-vdW-DF2's lattice (a = 5.016, b = 3.715, c = 7.040 Å), and is 6.9 Å thick, with its lowest 44% of atoms held and Ni outermost. In rev-vdW-DF2 it had the lowest surface energy, by only 1 to 3%, of 57 endings of 9 low-index faces that aren't polar, each in its smallest cell, at chemical potentials midway between those of the film's equilibria with its two neighbouring solids. In rev-vdW-DF2's tests of this slab with Cl, CO and an adatom, a finer k-mesh than the energies' moved an energy of adsorption by up to 0.007 eV (0.5%), a wider cell (where the site was the same) by 0.009 eV (0.7%), and more held layers by 0.07 eV (5.0%), where the percentages are of those energies' mean size. The film is taken to be this form of the crystal, though it may grow in another, or be amorphous.", "method": "Plane-wave PAW DFT. rev-vdW-DF2 made the structures and vibrations, from starts that learned potentials proposed, and r²SCAN+rVV10, optB88-vdW and RPBE are single points on those structures. optB88-vdW is close kin to rev-vdW-DF2, so their agreement shows little, and RPBE has no dispersion, so it binds large fragments too weakly. A star marks what is adsorbed. Each fragment is alone in its cell on a clean face, where a film that grows is crowded and rough. Energies are electronic, with no zero-point energy unless they say so. The slab is Ni48Si24, with its lowest 32 atoms held, in a cell of 1.05 nm² by 22.5 Å, with a dipole correction. Its k-mesh is 2×2 shifted for structures and 3×3 for energies, which are extrapolated from a Gaussian smearing of 0.2 eV. Each energy had a search for lower electronic states. rev-vdW-DF2's also tested for a magnet, and the other methods have spin only where it found one. Free molecules and solids were relaxed in rev-vdW-DF2 too, in cells and meshes of their own, and each method has one cutoff for them and the slab. Atoms count as bonded within 1.22 times the sum of their covalent radii plus 0.1 Å, and hollows of different stacking aren't told apart. Wavenumbers are with the slab held still, so by the reduced mass the stretch of a bond to one of its atoms is too low, by up to about half where that atom is much the lighter.", "search": "The learned potential PET-MAD relaxed 112 starts, which were made by docking it at random sites. It then tried 64 changes to the lowest. Another learned potential relaxed 144 more starts. DFT relaxed 5 of the proposed structures.", "known_errors": ["Against 9 binding energies of H, O and small molecules on Ru, Rh and Ir, derived from measurements, the mean absolute error was 0.33 eV (29% of the mean size) in rev-vdW-DF2, 0.49 (43%) in r²SCAN+rVV10, 0.33 (29%) in optB88-vdW and 0.29 (25%) in RPBE. In rev-vdW-DF2, all of them were too strong. RPBE's error is mostly that of NH₃ and two alkanes, which it binds too weakly or not at all. In rev-vdW-DF2, 7 differences between them of over 0.2 eV (0.61 on average) were 25% off, and 100% had the right sign. So rev-vdW-DF2 missed our pass mark (0.2 eV and 25%, with differences under 50% off and 85% right in sign). Trends between faces are barely tested. No measured case had a halogen, a precursor or a large ligand, or was on Mo or a compound.", "A random 75 early fragments were searched again, about three times as hard and from another seed. In rev-vdW-DF2 that found a state over 0.1 eV lower (3% of a mean formation energy) in 6 of them, by at most 0.8 eV. The larger ones among them had had about 50 to 65 starts on PET-MAD, where later ones have 112."], "formation_energy_eV": {"reaction": "3 CH4(g) → CH3CHC* + 4 H2(g)", "rev-vdW-DF2": 2.77, "r²SCAN+rVV10": 2.98, "optB88-vdW": 2.84, "RPBE": 3.72, "range": "0.95 eV, 31% of their mean size (0.21 eV without RPBE)", "signs": "agree"}, "in_rev-vdW-DF2": {"bonded": "C to 3 Ni and 1 Si; C to 1 Ni", "bonds_to_the_slab_Å": {"C1–Ni(s)": [1.9, 1.95, 2.16], "C1–Si(s)": [1.92], "C2–Ni(s)": [2.09]}, "own_bonds_Å": {"C1–C2": 1.41, "C2–H3": 1.1, "C2–C4": 1.51, "C4–H5": 1.1, "C4–H6": 1.1, "C4–H7": 1.1}, "bader_charge_e": -0.92, "bader_charges_e": {"C1": -0.97, "C2": -0.07, "H3": 0.04, "C4": 0.04, "H5": 0.01, "H6": 0.02, "H7": 0.02}, "work_function_eV": {"clean": 4.95, "with_it": 4.53}, "d_band_centre_of_the_bonded_atoms_when_clean_eV": -1.52, "largest_move_of_a_slab_atom_Å": 0.25, "wavenumbers_cm-1": "75 96 167 209 290 379 472 534 787 908 993 1052 1208 1341 1365 1420 1435 2913 2977 2997 3019", "poses_and_their_eV_above_it_on_the_structures_mesh": [["C to 3 Ni and 1 Si; C to 1 Ni", 0.0], ["C to 3 Ni and 1 Si; C to 1 Ni", 0.02], ["C to 2 Ni and 1 Si; C to 1 Ni", 0.3], ["C to 2 Ni and 1 Si; C to 1 Ni", 0.41]], "structure_Å": "C1 0.00 0.00 0.58; C2 0.29 -0.69 1.77; H3 -0.46 -1.41 2.13; C4 1.23 -0.17 2.83; H5 1.97 0.51 2.39; H6 1.75 -1.00 3.33; H7 0.67 0.38 3.60; Ni(s) -0.77 -0.82 -1.26; Si(s) 0.90 0.92 -0.83; Ni(s) 1.26 -1.40 0.07; Ni(s) -1.40 1.16 0.04"}, "run_times": ["a search for a fragment's poses with the learned potential PET-MAD (79 atoms): 346 s on 16 vCPUs (AMD EPYC).", "relaxations with a learned potential, and not DFT (79 atoms): 22 s on one shared H100.", "rev-vdW-DF2 relaxation of a slab, 6 runs (72 to 79 atoms): 23 to 225 s each on 16 vCPUs (AMD EPYC).", "rev-vdW-DF2 single point on a slab, with a search for lower electronic states, 3 runs (72 to 79 atoms): 21 to 341 s each on 16 vCPUs (AMD EPYC).", "r²SCAN+rVV10 single point on a slab, with a search for lower electronic states, 2 runs (72 to 79 atoms): 89 to 151 s each on 16 vCPUs (AMD EPYC).", "optB88-vdW single point on a slab, with a search for lower electronic states, 2 runs (72 to 79 atoms): 32 to 47 s each on 16 vCPUs (AMD EPYC).", "RPBE single point on a slab, with a search for lower electronic states, 2 runs (72 to 79 atoms): 26 to 49 s each on 16 vCPUs (AMD EPYC).", "rev-vdW-DF2 force constants of an adsorbate by finite differences in the DFT code, 2 runs (79 atoms): 181 to 444 s each on 16 vCPUs (AMD EPYC)."]}